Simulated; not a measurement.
{"formula": "KBiSnCl6", "space_group": "P4_2nm", "property": "relaxed structure and formation energy", "method": {"name": "r²SCAN+rVV10", "program": "dft"}, "notes": ["A learned potential took the relaxation's first steps, and DFT finished it. No distortion of lower symmetry was looked for, except any that an order of spins or orbitals brings, so the crystal may be unstable against one.", "The values with spin–orbit coupling rest on a further run, with no atom moved. All the others leave it out. In our tests on four compounds of Pb, formation energies lay 0.12 eV per atom below measured enthalpies on average without the coupling, and 0.03 below with it.", "The hull is built from a list of measured and predicted phases of these elements, in the same method. Most of those were relaxed by a learned potential and then loosely by DFT, which in a few left the potential's cell as it was.", "Without spin–orbit coupling, which lowers free atoms of Tl, Pb, Bi and Po, the cohesive energy is too high.", "A label such as Cl1 counts that element's sites, in the structure's order.", "The formation energy is relative to bcc K, rhombohedral Bi, grey Sn and Cl₂ molecules.", "Our list of phases has no other structure of this formula, so none was compared.", "Without spin–orbit coupling, the gap in r²SCAN+rVV10 of a compound of Pb, Bi or Po can be far wider than the real one, as it is in PbTe and Bi₂Te₃.", "With spin–orbit coupling a gap in r²SCAN+rVV10 is usually too narrow, so it needn't be nearer the real one than the gap without."], "values": {"formation_energy_eV_per_atom": -1.43, "energy_above_hull_meV_per_atom": 65, "cohesive_energy_eV_per_atom": 3.08, "band_gap_eV": 2.89, "gap_is_direct": true, "least_direct_gap_eV": 2.89, "density_g_per_cm3": 3.31, "volume_Å3_per_atom": 32.33, "magnetic_order": "none", "formation_energy_with_spin_orbit_eV_per_atom": -1.378, "band_gap_with_spin_orbit_eV": 1.9, "least_direct_gap_with_spin_orbit_eV": 2.03, "dimensions_of_bonding": 3, "is_polar": true, "nearest_neighbours_Å": {"Bi–Cl": 2.71, "Sn–Cl": 2.81, "K–Cl": 3.01}, "neighbours": {"K": "6 Cl (2 at 3.01, 2 at 3.06 and 2 at 3.07 Å) [KCl₆ octahedron, angles 78 to 99°]", "Bi": "6 Cl (4 at 2.71 and 2 at 2.74 Å) [BiCl₆ octahedron, angles 79 to 95°]", "Sn": "6 Cl (2 at 2.81, 2 at 2.83 and 2 at 2.86 Å) [SnCl₆ octahedron, angles 77 to 96°]", "Cl1": "1 Bi at 2.74 Å, 1 Sn at 2.81 Å and 1 K at 3.01 Å", "Cl2": "1 Bi at 2.71 Å, 1 Sn at 2.83 Å and 1 K at 3.07 Å", "Cl3": "1 Bi at 2.71 Å, 1 Sn at 2.86 Å and 1 K at 3.06 Å"}, "lowest_mixture_of_other_formulas": [{"formula": "K2BiCl5", "space_group": "Pnma", "share_of_atoms": 0.444, "formation_energy_eV_per_atom": -1.835, "structure_is_from": "Alexandria"}, {"formula": "SnCl2", "space_group": "Pnma", "share_of_atoms": 0.333, "formation_energy_eV_per_atom": -1.218, "structure_is_from": "the Materials Project"}, {"formula": "BiCl3", "space_group": "Cmc2_1", "share_of_atoms": 0.222, "formation_energy_eV_per_atom": -1.23, "structure_is_from": "our own calculations"}], "energy_above_that_mixture_meV_per_atom": 65}, "structure": {"cell": {"a": 6.723, "c": 12.875}, "sites": [["K", "2a", 0, 0, 0], ["Bi", "2a", 0, 0, 0.3333], ["Sn", "2a", 0, 0, 0.6681], ["Cl", "4c", 0.1839, 0.1839, 0.4975], ["Cl", "4c", 0.203, 0.203, 0.1851], ["Cl", "4c", 0.2153, 0.2153, 0.823]], "relaxed_in": "r²SCAN+rVV10", "before_relaxation": {"source": "a calculated one from the Alexandria database", "space_group": "P4_2nm", "cell": {"a": 6.85, "c": 13.079}, "sites": [["K", "2a", 0, 0, 0], ["Bi", "2a", 0, 0, 0.333], ["Sn", "2a", 0, 0, 0.6684], ["Cl", "4c", 0.1797, 0.1797, 0.4976], ["Cl", "4c", 0.2033, 0.2033, 0.1878], ["Cl", "4c", 0.2174, 0.2174, 0.8213]]}}, "notes_on_the_results": {"notes": ["Through its 6 Cl, Bi shares an edge with 1 Sn, and corners with 4 Sn. Through its 6 Cl, Sn shares an edge with 1 Bi, and corners with 4 Bi. That count leaves out K.", "No moments survive from a start with parallel spins.", "The band gap is direct, at Γ."], "on_the_method": {"known_error": "On compounds with a large volume per atom in our tests, it missed measured formation enthalpies by 0.06 eV per atom and volumes by 1.7% on average. Its competing phases and elements may have used any of our builds. Put on one zero, their energies agreed within 0.13 meV per atom in nine of ten, but about one magnetic run in fifty ended in another state."}}, "run_times": {"relaxation_and_ground_state": ["The learned potential PET-MAD, first guess at the structure, which DFT may not use (18 atoms): 11 s on 4 vCPUs (AMD EPYC).", "r²SCAN+rVV10 single point, 3 runs (18 atoms): from 22 s (18 k-points) to 59 s (16 k-points, spin-polarised) on 4 vCPUs (Intel Xeon), summing to 2.0 min.", "r²SCAN+rVV10 relaxation (18 atoms, 16 k-points, 6 steps): 10 s on 16 vCPUs (Intel Xeon).", "r²SCAN+rVV10 single point with band energies (18 atoms, 16 k-points, bands at 30 k-points): 14 s on 16 vCPUs (Intel Xeon).", "r²SCAN+rVV10 single point with band energies (18 atoms, 16 k-points, bands at 3 k-points): 22 s on 4 vCPUs (Intel Xeon).", "r²SCAN+rVV10+SOC single point with band energies, 2 runs (18 atoms, 18 k-points): 26 s (with a search for the band edges over many further k-points) and 39 s (bands at 11 k-points) on 16 vCPUs (Intel Xeon).", "Together these used 34 vCPU-minutes."]}}